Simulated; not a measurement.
{"formula": "RbLiSiF6", "space_group": "P312", "property": "effective masses", "method": {"name": "r²SCAN without spin–orbit coupling or phonons, as the bare bands' conductivity masses, averaged over each edge's carriers at 300 K", "program": "The DFT code and BoltzTraP2 26.3.1", "known_error": "We have no test on bands as narrow as its holes', whose masses depend strongly on the functional, and whose real carriers often hop as small polarons, while in our tests the electrons' masses of 12 semiconductors were 8% off HSE06's."}, "notes": ["A carrier's mass is the harmonic mean over directions.", "The distance to the next band is the least at one k-point, among the states within 0.1 eV of the edge.", "Coordinates of k are in the reciprocal axes of the conventional cell.", "The remaining notes are on the crystal's structure and ground state.", "The gap of a halide in r²SCAN is typically 25 to 35% too narrow, by our tests."], "values": {"electron_mass_mₑ": 0.66, "electron_masses_by_direction_mₑ": {"in the ab plane": 0.63, "along c": 0.73}, "electron_density_of_states_mass_mₑ": 0.65, "effective_density_of_conduction_states_at_300_K_per_cm3": 1.3e+19, "conduction_bottom_at": "Γ", "distance_to_the_next_conduction_band_eV": 3.11, "hole_mass_mₑ": 37, "hole_masses_by_direction_mₑ": {"in the ab plane": 35, "along c": 42}, "hole_density_of_states_mass_mₑ": 35, "effective_density_of_valence_states_at_300_K_per_cm3": 5.1e+21, "valence_top_at": "near k = (0.35, 0.31, 0.41)", "distance_to_the_next_valence_band_eV": 0.0}, "structure": {"cell": {"a": 5.017, "c": 6.01}, "sites": [["Rb", "1a", 0, 0, 0], ["Li", "1d", "1/3", "2/3", 0.5], ["Si", "1f", "2/3", "1/3", 0.5], ["F", "6l", 0.3993, 0.0479, 0.6624]], "relaxed_in": "r²SCAN", "starting_structure": "a calculated one from the Alexandria database"}, "ground_state": {"method": "r²SCAN", "program": "dft", "energy_above_hull_meV_per_atom": 17, "magnetic_order": "none"}, "run_times": {"this_property": ["r²SCAN single point with band energies, 4 runs (9 atoms, 81 k-points): from 6 s (bands at 1 k-point) to 14 s (bands at 77 k-points) on 4 vCPUs (Intel Xeon), summing to 39 s.", "r²SCAN single point with band energies, 2 runs (9 atoms, 81 k-points, bands at 320 k-points): 12 to 13 s each on 16 vCPUs (Intel Xeon).", "BoltzTraP2, band interpolation and Boltzmann transport (9 atoms, 4 bands, 129 irreducible k-points): 6 s on 4 vCPUs (Intel Xeon).", "Together these used 9.7 vCPU-minutes."]}}